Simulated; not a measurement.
{"formula": "PaZrI4", "space_group": "Cm", "property": "effective masses", "method": {"name": "r²SCAN+rVV10 without spin–orbit coupling or phonons, as the bare bands' conductivity masses, averaged over each edge's carriers at 300 K", "program": "The DFT code and BoltzTraP2 26.3.1"}, "notes": ["The layers lie in the bc plane.", "A carrier's mass is the harmonic mean over directions.", "The distance to the next band is the least at one k-point, among the states within 0.1 eV of the edge.", "The moments are held in their order, which a real crystal may have lost at 300 K. Another order, even of nearly the same energy, can halve or double a heavy mass.", "Values are capped at 50 mₑ. A heavier mass is only rough, and the interpolation's noise can make it far too light.", "In reality an actinide's 5f bands are much changed by spin–orbit coupling and by correlation, which are left out, so the figures for any edge that is made of them are only a rough guide.", "The remaining notes are on the crystal's structure and ground state.", "Few compounds of Pa have been made, so a missing competing phase is likelier than usual.", "A partly filled 5f shell has several states in r²SCAN, and a calculation can end in one that is up to 0.1 eV per atom above the lowest, with another gap and another ranking of the magnetic orders.", "r²SCAN puts the filled 5f levels of protactinium too high and the empty ones too low, so the real gap may be much wider than r²SCAN's, as it was by 1.5 to 2 eV in our tests of three dioxides.", "r²SCAN+rVV10 can choose the wrong magnetic order, or give one to a crystal that really has none."], "caution": "Some of these results are doubtful; see the notes after them.", "values": {"electron_mass_mₑ": 8.7, "electron_masses_by_direction_mₑ": {"along b": 3.3, "along c": 22, "normal to the bc plane": "over 50"}, "electron_mass_within_layers_mₑ": 5.8, "electron_density_of_states_mass_mₑ": 8.2, "effective_density_of_conduction_states_at_300_K_per_cm3": 5.9e+20, "distance_to_the_next_conduction_band_of_its_spin_eV": 0.14, "hole_mass_mₑ": 2.6, "hole_masses_by_direction_mₑ": {"at 18° from [101]": 2.0, "along b": 2.3, "at 25° from [10−1]": 4.0}, "hole_mass_within_layers_mₑ": 2.7, "hole_density_of_states_mass_mₑ": 3.8, "effective_density_of_valence_states_at_300_K_per_cm3": 1.9e+20, "distance_to_the_next_valence_band_of_its_spin_eV": 0.02}, "structure": {"cell": {"a": 15.612, "b": 3.82, "c": 7.017, "beta": 101.42}, "sites": [["Pa", "2a", 0, 0, 0], ["Zr", "2a", 0.4928, 0, 0.6072], ["I", "2a", 0.1091, 0, 0.4349], ["I", "2a", 0.3753, 0, 0.1766], ["I", "2a", 0.6463, 0, 0.9275], ["I", "2a", 0.8512, 0, 0.6412]], "relaxed_in": "r²SCAN+rVV10", "starting_structure": "a calculated one from the Alexandria database"}, "ground_state": {"method": "r²SCAN+rVV10", "program": "dft", "energy_above_hull_meV_per_atom": 67, "magnetic_order": "antiferromagnetic"}, "notes_on_the_results": {"notes": ["Electrons: 3.33 mₑ along b, 22.3 along c and 860 normal to the bc plane, with a harmonic mean of 8.67. Within the layers the mass runs from 3.33 mₑ along b to 22.3 along c, with a harmonic mean of 5.80. Their density-of-states mass, with all bands and valleys, is 8.22 mₑ. At the edge's own wavevector, the next band of its spin lies 0.33 eV higher. Among the states within 0.1 eV of the edge, that vertical distance falls to about 0.14 eV.", "The gap of these bands, 0.32 eV, is well under HSE06's, 0.90, so their edges may be other states than the real ones, or have other shapes.", "The magnetic cell is twice as large as the crystal's primitive cell. That folds the bands, so the next band can be the same one, brought from another wavevector.", "The remaining notes are on the crystal's structure and ground state.", "The ground state's moments on protactinium are the spins alone, without the orbital moments that spin–orbit coupling brings. The real moments on protactinium, and their order, may be quite different, or they may vanish."], "on_the_method": {"known_error": "We have no test on magnets or on bands as narrow as its electrons', whose masses depend strongly on the functional, and whose real carriers often hop as small polarons."}}, "run_times": {"this_property": ["r²SCAN+rVV10 single point with band energies, 6 runs (12 atoms, 96 k-points, spin-polarised): from 21 s (bands at 1 k-point) to 2.5 min (bands at 320 k-points) on 16 vCPUs, summing to 7.3 min.", "BoltzTraP2, band interpolation and Boltzmann transport (12 atoms, 18 bands, 477 irreducible k-points): 8 s on 4 vCPUs (Intel Xeon).", "Together these used 2.0 vCPU-hours."]}}